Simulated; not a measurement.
{"formula": "Na3MoO3F3", "space_group": "R3", "property": "Seebeck coefficient against doping and temperature", "of": {"carriers": "electrons"}, "method": {"name": "Boltzmann equation at a constant relaxation time, on HSE06's bands with spin–orbit coupling, as our own script fitted them to its levels and r²SCAN's", "program": "The DFT code and BoltzTraP2 26.3.1", "known_error": "In our only tests with gaps over 1 eV in r²SCAN, on three oxides and TiCoSb, whose gaps reach 2.2 eV, it fell short of all 14 measured coefficients, typically by a third."}, "notes": ["BoltzTraP2 interpolated the bands from 66 k-points that symmetry leaves distinct, and misses further points near the edges by about 1 meV.", "Each mass is that of one parabolic band with as many electrons and the same conductivity or Seebeck coefficient.", "The values without an axis are for grains of all orientations side by side.", "While one sign of carrier conducts, the coefficient depends on how the relaxation time changes with energy, and not on its length. The second set of values has scattering in proportion to the density of states, which in doped crystals missed measurements by more, nearly always falling short, and sometimes had the wrong sign.", "The highest power factor is sought among the dopings of 10¹⁷ to 10²¹ per cm³ that give the coefficient the carriers' own sign, and leave the Fermi level within 0.5 eV of the gap.", "Doping only moves the Fermi level in the static crystal's bands, which is crude at 10²¹ per cm³. Phonon drag and polarons are left out, and whether the crystal can be so doped or so heated isn't calculated.", "The remaining notes are on the crystal's structure and ground state.", "In a wide-gap oxide of Ti, V, Nb, Ta, Mo or W, the gap in r²SCAN is typically 0 to 15% below the measured edge of absorption, by our tests."], "values": {"net_doping_per_cm3": [1e+18, 1e+19, 1e+20, 1e+21], "seebeck_coefficient_microvolt_per_K": {"300 K": [-633, -435, -242, -83], "600 K": [-719, -521, -324, -136], "900 K": [-765, -567, -369, -174]}, "seebeck_coefficient_with_scattering_by_density_of_states_microvolt_per_K": {"300 K": [-574, -376, -186, -29], "600 K": [-661, -463, -266, -78], "900 K": [-715, -516, -318, -123]}, "seebeck_coefficient_by_axis_microvolt_per_K": {"a": {"300 K": [-632, -435, -242, -84], "600 K": [-720, -522, -325, -138], "900 K": [-767, -569, -371, -176]}, "c": {"300 K": [-636, -438, -244, -80], "600 K": [-714, -516, -319, -128], "900 K": [-757, -559, -361, -164]}}, "conductivity_over_relaxation_time_1e18_per_ohm_m_s": {"300 K": [0.0085, 0.085, 0.83, 6.6], "600 K": [0.0058, 0.057, 0.56, 4.5], "900 K": [0.0035, 0.035, 0.35, 2.9]}, "conductivity_over_relaxation_time_by_axis_1e18_per_ohm_m_s": {"a": {"300 K": [0.01, 0.1, 0.98, 7.8], "600 K": [0.0068, 0.068, 0.67, 5.4], "900 K": [0.0042, 0.042, 0.41, 3.5]}, "c": {"300 K": [0.0053, 0.053, 0.52, 4.2], "600 K": [0.0036, 0.036, 0.35, 2.7], "900 K": [0.0021, 0.021, 0.21, 1.7]}}, "fermi_level_above_the_conduction_band_bottom_eV": {"300 K": [-0.13, -0.07, 0.0, 0.1], "600 K": [-0.32, -0.2, -0.08, 0.06], "900 K": [-0.55, -0.37, -0.19, 0.0]}, "conductivity_mass_in_electron_masses": {"300 K": [3.3, 3.3, 3.4, 4.3], "600 K": [4.9, 4.9, 5.0, 6.3], "900 K": [8.0, 8.0, 8.2, 9.7]}, "seebeck_mass_in_electron_masses": {"300 K": [3.0, 3.0, 3.0, 2.9], "600 K": [2.9, 2.9, 2.9, 2.7], "900 K": [2.7, 2.7, 2.7, 2.5]}, "highest_power_factor_over_relaxation_time_1e10_W_per_m_K2_s": {"300 K": 5.9, "600 K": 9.2, "900 K": 8.9}, "doping_at_that_power_factor_per_cm3": {"300 K": 3e+20, "600 K": 5e+20, "900 K": 8e+20}, "seebeck_coefficient_at_that_power_factor_microvolt_per_K": {"300 K": -154, "600 K": -184, "900 K": -196}, "gap_of_these_bands_eV": 5.57}, "structure": {"cell": {"a": 5.591, "c": 14.544}, "sites": [["Na", "3a", 0, 0, 0], ["Na", "3a", 0, 0, 0.2187], ["Na", "3a", 0, 0, 0.502], ["Mo", "3a", 0, 0, 0.7279], ["O", "9b", 0.029, 0.4064, 0.4448], ["F", "9b", 0.0796, 0.6916, 0.291]], "relaxed_in": "r²SCAN", "starting_structure": "a measured one from the Crystallography Open Database"}, "ground_state": {"method": "r²SCAN", "program": "dft", "energy_above_hull_meV_per_atom": 0, "magnetic_order": "none"}, "notes_on_the_results": {"notes": ["The bands are r²SCAN's, corrected by a fit to HSE06's own levels at 42 k-points. Near the edges the fit misses a point that is left out of it by about 1 meV, on average.", "The bands have a gap of 5.57 eV, against a gap of 4.43 eV in r²SCAN with spin–orbit coupling.", "Within 0.3 eV of their bottom, the conduction bands have minima at the zone-boundary point k = (0, 0, 1.5) (one valley). Here k is in the reciprocal axes of the conventional cell. Valleys with a barrier of under 15 meV between them count as one."]}, "run_times": {"this_property": ["r²SCAN+SOC single point with band energies, 3 runs (10 atoms, 4×4×4 k-mesh): from 6 s (bands at 10 k-points) to 12 s (bands at 60 k-points) on 16 vCPUs (AMD EPYC), summing to 29 s.", "Gaussian-process model of a hybrid's correction to the bands, 3 runs: 1 s each on 4 vCPUs, summing to 3 s.", "HSE06+SOC single point with band energies, 2 runs (10 atoms, 50 k-points, light settings): 1.8 min (bands at 14 k-points) and 2.0 min (bands at 18 k-points) on 16 vCPUs (AMD EPYC).", "BoltzTraP2, band interpolation and Boltzmann transport (10 atoms, 14 bands, 66 irreducible k-points): 6 s on 4 vCPUs (AMD EPYC).", "BoltzTraP2, band interpolation and search for valleys (10 atoms, 14 bands, 66 irreducible k-points): 3 s on 4 vCPUs (AMD EPYC).", "Together these used 71 vCPU-minutes."]}}